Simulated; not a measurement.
{"formula": "Rb2Li2HfSe4", "space_group": "C2/m", "property": "orbital make-up of the electronic states", "method": {"name": "r²SCAN+rVV10, with Löwdin's projections of the states", "program": "our DFT code", "known_error": "In our tests on 61 crystals, our DFT code and VASP agreed within 0.05 eV on a centre and 1 point on a share nine times in ten, but another choice of orbitals often changes a share by 10 to 60% of itself, and typically moves a centre by 0.1 eV, or by 0.3 for an early metal's d and 0.7 for a metal's p."}, "notes": ["Our DFT code projects the states on free atoms' orbitals, made orthogonal by Löwdin's method, and our own script averages over energy, so counts and shares are approximate.", "A shell's centre is the mean energy of the middle 80% of its filled states, over all its element's atoms, and its marks are the means around their 10% and 90% points. Its count includes its share of the bonds, so a formally empty shell has one too.", "Energies are from the valence-band top, and states are counted down to −17 eV. A shell may have gaps between its marks, so its centre is a mean and needn't be a level. Weight in a distant band can pull a mark far out, and the centre too.", "The shares of the highest filled and the lowest empty state are means over any states that are degenerate with them. Those within 0.3 eV can differ, since a flatter band nearby can outweigh that state.", "The rest of the states lies in shells that aren't named, such as most elements' outer s, or in no orbital, as between the atoms. Most metals' empty p shells aren't projected on, so their neighbours' counts and shares take in part of that weight.", "These states are calculated without spin–orbit coupling, which would split Hf 5d, Rb 4p and Se 4p.", "The remaining notes are on the crystal's structure and ground state.", "The gap in r²SCAN+rVV10 is typically 20 to 30% too narrow, by our tests."], "values": {"filled_shells": {"Rb 4p": {"electrons_per_atom": 6.0, "centre_eV": -10.82, "lower_mark_eV": -11.2, "upper_mark_eV": -10.7}, "Hf 5d": {"electrons_per_atom": 2.6, "centre_eV": null, "lower_mark_eV": null, "upper_mark_eV": -1.5}, "Se 4p": {"electrons_per_atom": 5.0, "centre_eV": -1.83, "lower_mark_eV": -3.3, "upper_mark_eV": -0.6}}, "shares_within_0.3_eV_of_the_valence_band_top_percent": {"Se 4p": 96, "Hf 5d": 1, "the rest": 2}, "shares_within_0.3_eV_of_the_conduction_band_bottom_percent": {"Hf 5d": 78, "Se 4p": 9, "the rest": 13}, "shares_of_the_highest_filled_state_percent": {"Se 4p": 99, "the rest": 1}, "shares_of_the_lowest_empty_state_percent": {"Hf 5d": 81, "Se 4p": 5, "the rest": 14}}, "structure": {"cell": {"a": 15.05, "b": 4.046, "c": 7.858, "beta": 109.38}, "sites": [["Rb", "4i", 0.1375, 0, 0.5619], ["Li", "4i", 0.3195, 0, 0.0174], ["Hf", "2a", 0, 0, 0], ["Se", "4i", 0.1873, 0, 0.1654], ["Se", "4i", 0.4854, 0, 0.2233]], "relaxed_in": "r²SCAN+rVV10", "starting_structure": "a calculated one from the Alexandria database"}, "ground_state": {"method": "r²SCAN+rVV10", "program": "our DFT code", "energy_above_hull_meV_per_atom": 0, "magnetic_order": "none"}, "notes_on_the_results": {"notes": ["Part of Hf 5d lies far down, among the s bands, which pull its lower mark down to −9.9 eV, and can pull its centre too, which comes out at −3.06 eV, so neither is given as a value.", "The highest energy at which Rb 4p holds most of the states is −10.53 eV, and the next band begins 6.35 eV above that."]}, "run_times": {"this_property": ["Our DFT code, r²SCAN+rVV10 single point with density of states (9 atoms, 196 k-points, 1,568-point k-mesh for the density of states): 78 s on 16 vCPUs (Intel Xeon)."]}}